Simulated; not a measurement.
{"guest": "H", "face": "Mo(100)", "about": "H in place of Mo, from the face inwards. That bears on whether it gathers at the face of a growing film of Mo, or is buried in it.", "method": "Plane-wave PAW DFT in VASP 6.6.1, with its usual datasets at 450 eV. rev-vdW-DF2 made the structures, from the proposals of the learned potential PET-MAD. RPBE, BEEF-vdW and r²SCAN+rVV10 are single points on those, with all lengths scaled to each one's own lattice. The face is an ideal one, in a small cell with no other defect, and energies are electronic unless they say otherwise. The slab is Mo56, 9.3 Å thick with its lowest 16 atoms held, in a cell of 0.79 nm² by 22.9 Å. Its k-mesh is 3×3 for structures and 4×4 shifted for energies, which are extrapolated from a Gaussian smearing of 0.2 eV, and have a dipole correction. The slab's runs have no spin, and each state was tested for a magnet from one start in rev-vdW-DF2. Against rev-vdW-DF2's, lengths are +0.9% in RPBE, +0.6% in BEEF-vdW, +0.0% in r²SCAN+rVV10. The guest is counted from ½ H2, in the gas, and the atom that it replaces from solid Mo.", "search": "One Mo atom was replaced in each of 4 of its planes. At each site, PET-MAD relaxed 32 starts up to 1.5 Å off the site, and DFT the lowest one or two that stayed within 2.4 Å of it and left the other atoms on theirs. Any structure in which whole planes of the film had slid was set aside, even if lower, since these values are for the unfaulted film. The guest may be lower between the atoms, on top of the face, or where a neighbour has filled the site, none of which is sought here, and nor is any barrier.", "known_errors": ["Our check against measurements, mostly quoted ones, had only lone atoms in pure metals, with no halogen and only two on a lattice site. It added the interstitials' zero-point energies. For the deepest H's energy against the enthalpy of solution in the bulk, in 14 cases (H), rev-vdW-DF2 was off by a mean 0.11 eV (24% of their mean size), and by 21% in the changes between them, which met our mark. The first figure is 42% in RPBE, 52% in BEEF-vdW and 23% in r²SCAN+rVV10. For the face's state against the deepest, beside the enthalpy of segregation, in 15 cases (C, S, Si and H), rev-vdW-DF2 was off by a mean 0.29 eV (23% of their mean size), and by 56% in the changes between them, which missed our mark. The first figure is 25% in RPBE, 25% in BEEF-vdW and 30% in r²SCAN+rVV10. Those on a lattice site were off by 0.70 eV (50%) and 0.75 eV (79%), against measurements that we had marked beforehand as weak.", "In random samples, the differences between a case's states and tops moved by a mean 0.01 eV (1% of their mean size) and at most 0.10 eV, in 174 cases, with two more k-points each way in rev-vdW-DF2. Lone atoms' formation energies then moved by a mean 0.01 eV (1% of their mean size) and at most 0.14 eV, in 171 cases. The Bader charges' grid wasn't tested.", "Our DFT code, a second code with its own datasets, differed on the energies between states and tops by a mean 0.02 eV (1% of their mean size) and at most 0.14 eV, in 122 cases, and in r²SCAN+rVV10 by a mean 0.02 eV (1% of their mean size) and at most 0.15 eV, in 122 cases. It didn't repeat the formation energies.", "On lattice sites, a larger slab moved those differences in rev-vdW-DF2 by a mean 0.11 eV (13% of their mean size) and at most 0.53 eV, in 18 cases, and the formation energies by a mean 0.09 eV (5% of their mean size) and at most 0.59 eV, in 20 cases.", "Between the atoms, a larger slab moved those differences in rev-vdW-DF2 by a mean 0.08 eV (4% of their mean size) and at most 0.37 eV, in 9 cases, and the formation energies by a mean 0.05 eV (4% of their mean size) and at most 0.20 eV, in 9 cases.", "With three times the starts, on the same potential, 1 of 119 states and 1 of 15 tops were new or over 0.05 eV lower."], "sites": [{"site_under_the_outermost_atoms_Å": 0.0, "the_guest_lies": "at the side of the vacancy, whose own cost these energies include", "formation_energy_eV": {"rev-vdW-DF2": -0.09, "RPBE": 0.01, "BEEF-vdW": 0.06, "r²SCAN+rVV10": -0.1, "range": "0.16 eV, of values near zero", "signs": "differ"}, "energy_over_that_at_4.6_Å_eV": {"rev-vdW-DF2": -3.0, "RPBE": -2.91, "BEEF-vdW": -3.06, "r²SCAN+rVV10": -3.22, "range": "0.31 eV, 10% of their mean size", "signs": "agree"}, "in_rev-vdW-DF2": {"move_off_the_site_Å": 1.48, "height_over_the_clean_face's_outermost_atoms_Å": -0.18, "nearest_neighbours_Å": {"Mo": [1.92, 2.01, 2.01]}, "bader_charge_e": -0.39, "largest_move_of_a_film_atom_Å": 0.33, "it_and_its_neighbours_Å": "H 0.00 0.00 -0.18; Mo 1.36 1.35 -0.05; Mo 1.31 -0.90 -1.41; Mo -0.94 1.30 -1.39"}}, {"site_under_the_outermost_atoms_Å": 1.4, "the_guest_lies": "at the side of the vacancy, whose own cost these energies include", "formation_energy_eV": {"rev-vdW-DF2": 1.32, "RPBE": 1.37, "BEEF-vdW": 1.5, "r²SCAN+rVV10": 1.43, "range": "0.18 eV, 13% of their mean size", "signs": "agree"}, "energy_over_that_at_4.6_Å_eV": {"rev-vdW-DF2": -1.59, "RPBE": -1.55, "BEEF-vdW": -1.62, "r²SCAN+rVV10": -1.69, "range": "0.14 eV, 9% of their mean size", "signs": "agree"}, "in_rev-vdW-DF2": {"move_off_the_site_Å": 2.35, "height_over_the_clean_face's_outermost_atoms_Å": 0.83, "nearest_neighbours_Å": {"Mo": [1.98, 1.98, 1.98]}, "bader_charge_e": -0.43, "largest_move_of_a_film_atom_Å": 1.07, "it_and_its_neighbours_Å": "H 0.00 0.00 0.83; Mo 1.82 0.00 0.05; Mo -0.57 -1.33 -0.53; Mo -0.57 1.32 -0.53"}}, {"site_under_the_outermost_atoms_Å": 3.0, "the_guest_lies": "at the side of the vacancy, whose own cost these energies include", "formation_energy_eV": {"rev-vdW-DF2": 2.24, "RPBE": 2.26, "BEEF-vdW": 2.45, "r²SCAN+rVV10": 2.44, "range": "0.21 eV, 9% of their mean size", "signs": "agree"}, "energy_over_that_at_4.6_Å_eV": {"rev-vdW-DF2": -0.67, "RPBE": -0.66, "BEEF-vdW": -0.67, "r²SCAN+rVV10": -0.68, "range": "0.02 eV, 3% of their mean size", "signs": "agree"}, "in_rev-vdW-DF2": {"move_off_the_site_Å": 1.25, "height_over_the_clean_face's_outermost_atoms_Å": -4.28, "nearest_neighbours_Å": {"Mo": [1.89, 2.21, 2.25, 2.25, 2.29]}, "bader_charge_e": -0.37, "largest_move_of_a_film_atom_Å": 0.12, "it_and_its_neighbours_Å": "H 0.00 0.00 -4.28; Mo 0.04 0.00 -6.17; Mo -2.19 0.00 -4.59; Mo 0.04 -2.22 -4.59; Mo 0.04 2.22 -4.59; Mo 2.27 0.00 -4.59"}}, {"site_under_the_outermost_atoms_Å": 4.6, "the_guest_lies": "at the side of the vacancy, whose own cost these energies include", "formation_energy_eV": {"rev-vdW-DF2": 2.91, "RPBE": 2.92, "BEEF-vdW": 3.12, "r²SCAN+rVV10": 3.12, "range": "0.21 eV, 7% of their mean size", "signs": "agree"}, "in_rev-vdW-DF2": {"move_off_the_site_Å": 1.24, "height_over_the_clean_face's_outermost_atoms_Å": -4.53, "nearest_neighbours_Å": {"Mo": [1.91, 2.15, 2.21, 2.28, 2.34]}, "bader_charge_e": -0.36, "largest_move_of_a_film_atom_Å": 0.07, "it_and_its_neighbours_Å": "H 0.00 0.00 -4.53; Mo 1.37 -1.32 -4.62; Mo -0.86 -1.31 -3.06; Mo 1.37 0.91 -3.06; Mo -0.86 -1.31 -6.19; Mo 1.37 0.91 -6.19"}}], "doubts": ["Some of these results are doubtful; see the notes after them."], "notes_on_the_results": {"doubts": ["The state at 0.0 Å isn't the lowest that was found. A structure with the guest over 2.4 Å from the site lies 0.16 eV lower, in rev-vdW-DF2 on the structures' mesh, and such structures weren't sought for themselves.", "The state at 1.4 Å isn't the lowest that was found. A structure with one of the film's atoms moved by over 1.5 Å lies 1.57 eV lower, in rev-vdW-DF2 on the structures' mesh, and such structures weren't sought for themselves."]}, "run_times": ["rev-vdW-DF2 single points on a crystal at several volumes in VASP (1 atoms): 353 s on 16 vCPUs (AMD EPYC).", "RPBE single points on a crystal at several volumes in VASP (1 atoms): 25 s on 16 vCPUs (AMD EPYC).", "BEEF-vdW single points on a crystal at several volumes in VASP (1 atoms): 420 s on 16 vCPUs (AMD EPYC).", "r²SCAN+rVV10 single points on a crystal at several volumes in VASP (1 atoms): 94 s on 16 vCPUs (AMD EPYC).", "a search with the learned potential PET-MAD, 5 runs (56 atoms): 54 to 118 s each on 16 vCPUs (AMD EPYC).", "rev-vdW-DF2 relaxation of a slab in VASP, with the learned potential PET-MAD choosing the steps, 11 runs (56 atoms): 1,650 to 3,651 s each on 16 vCPUs (AMD EPYC, Intel Xeon).", "rev-vdW-DF2 single point on a slab in VASP, with Bader's charges by critic2, 7 runs (56 atoms): 674 to 1,481 s each on 16 vCPUs (AMD EPYC, Intel Xeon).", "RPBE, BEEF-vdW and r²SCAN+rVV10 single points on a slab in VASP, 5 runs (56 atoms): 3,511 to 6,440 s each on 16 vCPUs (AMD EPYC, Intel Xeon).", "rev-vdW-DF2 test for spin in VASP, 5 runs (56 atoms): 2,810 to 14,631 s each on 16 vCPUs (AMD EPYC).", "rev-vdW-DF2 relaxation of a molecule, and its single points in four functionals, in VASP (2 atoms): 132 s on 16 vCPUs (AMD EPYC)."]}